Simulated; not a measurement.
{"formula": "Hf6FeAl2", "space_group": "P-62m", "property": "orbital make-up of the electronic states", "method": {"name": "r²SCAN, with Löwdin's projections of the states", "program": "our DFT code", "known_error": "In our tests on 61 crystals, our DFT code and VASP agreed within 0.05 eV on a centre and 1 point on a share nine times in ten, but another choice of orbitals often changes a share by 10 to 60% of itself, and typically moves a centre by 0.1 eV, or by 0.3 for an early metal's d and 0.7 for a metal's p."}, "notes": ["Our DFT code projects the states on free atoms' orbitals, made orthogonal by Löwdin's method, and our own script averages over energy, so counts and shares are approximate.", "A shell's centre is the mean energy of the middle 80% of its filled states, over all its element's atoms, and its marks are the means around their 10% and 90% points. Its count includes its share of the bonds, so a formally empty shell has one too.", "Energies are from the Fermi level, and states are counted down to −12 eV, or −17 for Hf 5d and Al 3p. A shell may have gaps between its marks, so its centre is a mean and needn't be a level. Weight in a distant band can pull a mark far out, and the centre too.", "Densities of states are of both spins, and are converged to about 5%, except beside narrow peaks and in dips. Those at the Fermi level are averaged over about 0.1 eV, so beside a steep edge they take in its tail.", "The rest of the states lies in shells that aren't named, such as most elements' outer s, or in no orbital, as between the atoms. Most metals' empty p shells aren't projected on, so their neighbours' counts and shares take in part of that weight.", "These states are calculated without spin–orbit coupling, which would split Hf 5d.", "The remaining notes are on the crystal's structure and ground state.", "r²SCAN puts the magnetic metals Cr, Fe and Co too low in energy beside many of their compounds, so one that has been made can seem unstable, most of all where that element is among its competing phases.", "r²SCAN can give a metal moments that are too large, or that the real one lacks, and can choose the wrong order."], "structure": {"cell": {"a": 7.852, "c": 3.283}, "sites": [["Hf", "3f", 0.3933, 0, 0], ["Hf", "3g", 0.7482, 0, 0.5], ["Fe", "1a", 0, 0, 0], ["Al", "2d", "1/3", "2/3", 0.5]], "relaxed_in": "r²SCAN", "starting_structure": "a calculated one from the Materials Project"}, "values": {"filled_shells": {"Hf 5d": {"electrons_per_atom": 3.0, "centre_eV": -1.63, "lower_mark_eV": -4.0, "upper_mark_eV": -0.3}, "Fe 3d": {"electrons_per_atom": 6.9, "centre_eV": -1.88, "lower_mark_eV": -3.0, "upper_mark_eV": -0.7}, "Al 3p": {"electrons_per_atom": 2.4, "centre_eV": -2.27, "lower_mark_eV": -5.2, "upper_mark_eV": -0.5}}, "states_at_the_fermi_level_per_eV_per_atom": 0.88, "mean_states_per_eV_per_atom_in_ranges_from_the_fermi_level": {"−1.5 to 0 eV": 1.16, "−0.3 to 0 eV": 1.02, "0 to 0.3 eV": 0.76, "0 to 1.5 eV": 0.63}, "shares_at_the_fermi_level_percent": {"Hf 5d": 71, "Fe 3d": 8, "Al 3p": 7, "the rest": 14}, "states_at_the_fermi_level_per_eV_per_atom_of_its_element": {"Hf 5d": 0.94, "Fe 3d": 0.67, "Al 3p": 0.27}}, "ground_state": {"method": "r²SCAN", "program": "our DFT code", "energy_above_hull_meV_per_atom": 13, "magnetic_order": "antiferromagnetic"}, "notes_on_the_results": {"notes": ["Within 1.5 eV of the Fermi level the density of states, per eV and atom and averaged over about 0.1 eV, is highest (1.68) at −1.05 eV. It stays above half of that from −1.53 to −0.78 eV, which reaches beyond those 1.5 eV. Within 1.5 eV of the Fermi level it is lowest (0.51) at +0.70 eV."]}, "run_times": {"this_property": ["Our DFT code, r²SCAN single point with density of states (18 atoms, 165 k-points, 900-point k-mesh for the density of states, spin-polarised): 5.1 min on 16 vCPUs (AMD EPYC)."]}}